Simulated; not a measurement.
{"formula": "CaFeN3", "space_group": "Pmma", "property": "altermagnetism and spin splitting", "method": {"name": "r²SCAN", "program": "dft", "known_error": "Its classing of a given order agreed with a second analysis for all 137 antiferromagnets in our tests, so it is as sure as the calculated order and structure."}, "notes": ["These values belong to the calculated collinear order, which may well not be the real one, and another order would have others.", "The remaining notes are on the crystal's structure and ground state.", "r²SCAN can give a metal moments that are too large, or that the real one lacks, and can choose the wrong order."], "caution": "The crystal's structure or ground state is in some doubt; see the notes after the results.", "values": {"is_altermagnet": false, "largest_spin_moment_within_a_sphere_μB": 2.35}, "structure": {"cell": {"a": 5.735, "b": 6.698, "c": 7.168}, "sites": [["Ca", "2e", 0.25, 0, 0.1656], ["Ca", "2f", 0.25, 0.5, 0.1878], ["Fe", "4k", 0.25, 0.2831, 0.845], ["N", "4g", 0, 0.2547, 0], ["N", "4k", 0.25, 0.2388, 0.4351], ["N", "4k", 0.25, 0.2581, 0.5958]], "relaxed_in": "r²SCAN", "starting_structure": "a calculated one from the Alexandria database"}, "ground_state": {"method": "r²SCAN", "program": "dft", "energy_above_hull_meV_per_atom": 88, "magnetic_order": "antiferromagnetic"}, "notes_on_the_results": {"notes": ["In the calculated order, spins are parallel out to 2.91 Å, and opposed in all of the Fe–Fe pairs at 3.63 Å and in all at 3.79 Å. The real crystal's pattern can be another.", "It isn't an altermagnet, since a translation takes one spin's atoms to the other's, which makes the two spins' bands the same at every k-point. None of the orders that were searched is one.", "The remaining notes are on the crystal's structure and ground state.", "The crystal's relaxation began in space group Pmma with 10 atoms in the primitive cell, and didn't keep that symmetry.", "Without a U, r²SCAN may turn an insulating nitride with moments into a metal: in our tests HSE06 opened a gap of over 0.3 eV in 12 of 40 such metals."]}}